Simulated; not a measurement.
{"formula": "SrGe7P12", "space_group": "R-3", "property": "electronic permittivity and Born charges", "method": {"name": "HSE06 perturbation theory, with the ions held, on the structure from r²SCAN", "program": "dft", "known_error": "In our tests of HSE06 on 19 crystals without moments, the electronic permittivity was typically 2% from the measured one, and at worst 35% too low."}, "notes": ["The indices and the reflectance, at normal incidence, hold well below the gap and above the vibrations, and the polarisability is by Clausius and Mossotti's relation. A single permittivity is a mean over directions, and the single index and the reflectance follow from the mean electronic permittivity. The principal indices are listed lowest first, and the birefringence is their spread.", "Tensors have x along a and y in the plane of a and b, and a Born tensor is that of the atom at its site's listed position, with a row for each direction of the field. An element's sites are numbered in the structure's order.", "The structure's stability wasn't tested in HSE06.", "The remaining notes are on the crystal's structure and ground state.", "The gap in r²SCAN is typically 20 to 30% too narrow, by our tests."], "caution": "Some of these results are doubtful; see the notes after them.", "structure": {"cell": {"a": 12.709, "c": 9.214}, "sites": [["Sr", "3a", 0, 0, 0], ["Ge", "3b", 0, 0, 0.5], ["Ge", "18f", 0.0302, 0.429, 0.0465], ["P", "18f", 0.0046, 0.5696, 0.7033], ["P", "18f", 0.0664, 0.8949, 0.6853]], "relaxed_in": "r²SCAN", "starting_structure": "a guess, made by putting other elements into another crystal's structure, and relaxing or resizing it with learned potentials"}, "values": {"electronic_permittivity": 10.8, "refractive_index": 3.29, "principal_refractive_indices": [3.112, 3.372, 3.372], "birefringence": 0.259, "reflectance_below_the_gap": 0.285, "electronic_polarisability_Å3_per_formula_unit": 78.5, "electronic_permittivity_tensor": [[11.4, 0, 0], [0, 11.4, 0], [0, 0, 9.69]], "born_charges_e": [{"site": "Sr", "mean": 3.42, "tensor": [[3.14, -0.03, 0], [0.03, 3.14, 0], [0, 0, 3.98]]}, {"site": "Ge1", "mean": 3.67, "tensor": [[4.04, 0.36, 0], [-0.36, 4.04, 0], [0, 0, 2.93]]}, {"site": "Ge2", "mean": 1.34, "tensor": [[1.61, 0.43, 0.5], [0.37, 1.13, 0.25], [0.51, 0.58, 1.28]]}, {"site": "P1", "mean": -1.1, "tensor": [[-1.47, -0.07, -0.18], [0.03, -1.07, 0.18], [-0.33, 0.15, -0.78]]}, {"site": "P2", "mean": -1.42, "tensor": [[-0.87, 0.04, -0.24], [0.11, -1.72, 0.16], [0.01, -0.09, -1.66]]}]}, "ground_state": {"method": "r²SCAN", "program": "dft", "energy_above_hull_meV_per_atom": 0, "magnetic_order": "none"}, "notes_on_the_results": {"notes": ["Where the gap without exact exchange is narrow or closed, as it is here, HSE06's electronic permittivity can be far off."]}, "run_times": {"this_property": ["HSE06 single point (20 atoms, 3×3×3 k-mesh): 44 s on 16 vCPUs (Intel Xeon).", "HSE06 DFPT permittivity and Born charges with their ground state (20 atoms, 3×3×3 k-mesh, further k-points of its own for the field's response): 6.8 min on 32 vCPUs (Intel Xeon).", "Together these used 3.8 vCPU-hours."]}}